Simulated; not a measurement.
{"formula": "WO3", "space_group": "P6/mmm", "property": "Seebeck coefficient against doping and temperature", "of": {"carriers": "electrons"}, "method": {"name": "Boltzmann equation at a constant relaxation time, on HSE06's bands with spin–orbit coupling, as our own script fitted them to its levels and r²SCAN's", "program": "The DFT code and BoltzTraP2 26.3.1", "known_error": "In our tests on 16 doped crystals with gaps under 1 eV in r²SCAN, it missed 66 measured coefficients by 20 μV/K in the median, and nine in ten by under 70."}, "notes": ["BoltzTraP2 interpolated the bands from 154 k-points that symmetry leaves distinct, and misses further points near the edges by about 2 meV.", "Each mass is that of one parabolic band with as many electrons and the same conductivity or Seebeck coefficient.", "The values without an axis are for grains of all orientations side by side.", "While one sign of carrier conducts, the coefficient depends on how the relaxation time changes with energy, and not on its length. The second set of values has scattering in proportion to the density of states, which in doped crystals missed measurements by more, nearly always falling short, and sometimes had the wrong sign.", "The highest power factor is sought among the dopings of 10¹⁷ to 10²¹ per cm³ that give the coefficient the carriers' own sign, and leave the Fermi level within 0.5 eV of the gap.", "Doping only moves the Fermi level in the static crystal's bands, which is crude at 10²¹ per cm³. Phonon drag and polarons are left out, and whether the crystal can be so doped or so heated isn't calculated."], "caution": "Some of these results are doubtful; see the notes after them.", "structure": {"cell": {"a": 7.381, "c": 3.797}, "sites": [["W", "3f", 0.5, 0, 0], ["O", "3g", 0.5, 0, 0.5], ["O", "6l", 0.2142, 0.4284, 0]], "relaxed_in": "r²SCAN", "starting_structure": "a calculated one from the Materials Project"}, "values": {"net_doping_per_cm3": [1e+18, 1e+19, 1e+20, 1e+21], "seebeck_coefficient_microvolt_per_K": {"300 K": [-475, -291, -148, -25], "600 K": [-599, -402, -214, -51], "900 K": [-646, -448, -252, -74]}, "seebeck_coefficient_with_scattering_by_density_of_states_microvolt_per_K": {"300 K": [-343, -167, -80, -19], "600 K": [-501, -309, -159, -40], "900 K": [-584, -388, -210, -60]}, "seebeck_coefficient_by_axis_microvolt_per_K": {"a": {"300 K": [-482, -300, -155, -24], "600 K": [-605, -408, -217, -48], "900 K": [-648, -450, -253, -70]}, "c": {"300 K": [-472, -287, -143, -26], "600 K": [-595, -398, -211, -53], "900 K": [-644, -446, -252, -77]}}, "conductivity_over_relaxation_time_1e18_per_ohm_m_s": {"300 K": [0.079, 0.79, 8.0, 72], "600 K": [0.079, 0.79, 7.9, 71], "900 K": [0.077, 0.77, 7.7, 70]}, "conductivity_over_relaxation_time_by_axis_1e18_per_ohm_m_s": {"a": {"300 K": [0.043, 0.43, 4.6, 43], "600 K": [0.045, 0.45, 4.6, 42], "900 K": [0.045, 0.45, 4.5, 41]}, "c": {"300 K": [0.15, 1.5, 15, 130], "600 K": [0.15, 1.5, 14, 130], "900 K": [0.14, 1.4, 14, 130]}}, "undoped_seebeck_coefficient_microvolt_per_K": {"900 K": -714}, "undoped_seebeck_coefficient_with_scattering_by_density_of_states_microvolt_per_K": {"900 K": -960}, "undoped_seebeck_coefficient_by_axis_microvolt_per_K": {"a": {"900 K": -705}, "c": {"900 K": -720}}, "undoped_conductivity_over_relaxation_time_1e18_per_ohm_m_s": {"900 K": 0.00068}, "undoped_conductivity_over_relaxation_time_by_axis_1e18_per_ohm_m_s": {"a": {"900 K": 0.0004}, "c": {"900 K": 0.0012}}, "undoped_carriers_of_each_sign_per_cm3": {"900 K": 7400000000000000.0}, "fermi_level_above_the_conduction_band_bottom_eV": {"300 K": [-0.06, 0.01, 0.1, 0.35], "600 K": [-0.2, -0.08, 0.06, 0.35], "900 K": [-0.36, -0.18, 0.01, 0.34]}, "conductivity_mass_in_electron_masses": {"300 K": [0.36, 0.36, 0.35, 0.39], "600 K": [0.36, 0.36, 0.36, 0.4], "900 K": [0.37, 0.37, 0.37, 0.4]}, "seebeck_mass_in_electron_masses": {"300 K": [0.87, 0.95, 1.3, 0.84], "600 K": [1.1, 1.1, 1.2, 0.86], "900 K": [1.1, 1.1, 1.1, 0.85]}, "highest_power_factor_over_relaxation_time_1e10_W_per_m_K2_s": {"300 K": 18, "600 K": 40, "900 K": 59}, "doping_at_that_power_factor_per_cm3": {"300 K": 1e+20, "600 K": 2e+20, "900 K": 3e+20}, "seebeck_coefficient_at_that_power_factor_microvolt_per_K": {"300 K": -124, "600 K": -157, "900 K": -167}, "gap_of_these_bands_eV": 1.68}, "ground_state": {"method": "r²SCAN", "program": "dft", "energy_above_hull_meV_per_atom": 48, "magnetic_order": "none"}, "notes_on_the_results": {"notes": ["The bands are r²SCAN's, corrected by a fit to HSE06's own levels at 39 k-points. Near the edges the fit misses a point that is left out of it by about 4 meV, on average.", "The bands have a gap of 1.68 eV, against a gap of 0.90 eV in r²SCAN with spin–orbit coupling.", "Within 0.3 eV of their bottom, the conduction bands have minima at Γ (one valley) and at Γ (one valley, 0.03 eV higher).", "The undoped values hang on the gap, and the coefficient above all on the assumption that electrons and holes have the same relaxation time. At 900 K they hold only for a perfect crystal, since a real one's defects can outnumber so few carriers. At 900 K the coefficient can be tens of μV/K off, since the sums count no state over 18 kT from the Fermi level. At 300 and 600 K the gap is too wide for the sums to give them.", "The remaining notes are on the crystal's structure and ground state.", "The crystal lies 48 meV per atom above another structure of this formula, a measured one (COD 2106293) in space group P-1.", "At its size, the gap in r²SCAN is typically 20 to 40% too narrow, by our tests, and can be under half the real one."]}, "run_times": {"this_property": ["r²SCAN+SOC single point with band energies, 5 runs (12 atoms, 128 k-points): from 8 s (bands at 9 k-points) to 18 s (bands at 103 k-points) on 16 vCPUs (AMD EPYC), summing to 60 s.", "Gaussian-process model of a hybrid's correction to the bands, 3 runs: 1 to 2 s each on 4 vCPUs (AMD EPYC), summing to 5 s.", "HSE06+SOC single point with band energies, 2 runs (12 atoms, 45 k-points, light settings): 86 s (bands at 12 k-points) and 92 s (bands at 18 k-points) on 16 vCPUs (AMD EPYC).", "BoltzTraP2, band interpolation and Boltzmann transport (12 atoms, 10 bands, 154 irreducible k-points): 6 s on 4 vCPUs (AMD EPYC).", "BoltzTraP2, band interpolation and search for valleys (12 atoms, 10 bands, 154 irreducible k-points): 4 s on 4 vCPUs (AMD EPYC).", "Together these used 64 vCPU-minutes."]}}